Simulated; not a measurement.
{"material": "amorphous SiO₂/largely crystalline HfO₂ with an oxide layer of 50% Hg and 50% Ta", "family": "dipole layers between amorphous silica and largely crystalline hafnia", "design": {"dopant": "Hg", "codopant": "Ta", "share": 50}, "added_cations_1e14_per_cm2": {"Hg": 3.63, "Ta": 3.63}, "method": "Learned potentials made this structure. NEP89 quenched the two films, and PET-MAD relaxed them, and then, with every mass set to 25 u, melted the middle of the stack at 5000 K, held it at 3200 K for 4.5 ps, cooled it to 1400 K in 9 ps and then to 100 K, and relaxed it. r²SCAN at 500 eV (PAW, Γ point, dipole correction) then relaxed it for up to 12 steps, towards 0.12 eV/Å. Atoms tagged 0 stayed where the potentials put them, and those tagged 2 moved as one body. The undoped stacks' and crystalline oxides' values were calculated beforehand in the DFT code, with the same PAW files. A threshold shift is the vacuum step of a blank, which is the same stack with a layer of HfO₂, less this stack's.", "check_against_measurements": "This method missed its check: for six elements, differences between mean shifts were 0.32 V off, where 0.25 was allowed and predicting no change gives 0.44. That supports a large change's direction, and not its size. The other quantities are unchecked. No measured shift was compared for Hg.", "limits": "There is no silicon channel, gate metal or fixed charge, and the layer was put at the interface by hand. The potentials have no explicit long-range electrostatics. PET-MAD's energies favour large dipoles more than r²SCAN's do, so it probably exaggerates differences between layers. The slab's free faces can set its gap. The melt's height is fixed by an assumed volume for each oxide, which the added thickness mostly repeats.", "note": "This is one small glass. Its step scatters from glass to glass by 0.6 to 1.2 V, depending on the layer, so only the mean of many is a prediction. A state's shares are as the DFT code divides it among the atoms, and another division would give other shares.", "zero_of_the_shifts": "The blank only adds HfO₂ to HfO₂, which should shift nothing, yet its vacuum step lies 0.26 ± 0.05 V from that of the stack with no layer, for an unknown cause. So the zero of these shifts is unsure by about that much, and those from the blank were mostly more negative than the measured ones.", "r2SCAN": {"vacuum_step_hafnia_less_silica_eV": -2.29, "slab_gap_eV": 3.054, "highest_filled_state_shares": {"Si": 0.02, "O": 0.79, "Hf": 0.0, "Ta": 0.01, "Hg": 0.17}, "lowest_empty_state_shares": {"Si": 0.02, "O": 0.46, "Hf": 0.01, "Ta": 0.03, "Hg": 0.47}, "threshold_shift_V": -0.015, "largest_force_left_eV_per_angstrom": 0.109, "dopants": {"Hg": {"effective_coordination_number": 2.84, "oxygen_bond_angstrom": 2.089, "share_of_its_oxygens_on_Si": 0.7, "share_of_its_oxygens_on_Hf": 0.2}, "Ta": {"effective_coordination_number": 4.69, "oxygen_bond_angstrom": 1.932, "share_of_its_oxygens_on_Si": 0.28, "share_of_its_oxygens_on_Hf": 0.61}}, "Si_O_Si_bridges": 41, "oxygens_on_one_Si": 14, "O_O_bonds": 0}, "structure_from_the_learned_potentials": {"cell_angstrom": [10.5, 10.5, 30.0], "elements": "Si O Si Si Si O O Si O O Si O O O O O Si O Si O O O O Si O Si Si O O O O Si O O O Si Si Si O O O Si Si Si Si O Si O O O O O O Si O O Si O O O O O O O O O Si O O Si O O Hf Hf O O O O Hf O Hf O O O O O O O Hf O O O O Hf Hf O O O Hf Hf O O Hf Hf O O O Hf O O O O O O O Hf Hf O Hf O O O O O O O O Hf O Hf O Hf Hf O O Hf O Hf O Hf O Hf Hf O Ta Hg O O O O O Hg Hg O Ta O O Hg O Ta O O O O O Ta", "tags": "0001010000011000011101010110001101000011101101101010110000110100111010112122212111221112112122221221222122112211222122111122111212112112212211111111111111111111111111", "positions_angstrom": [[4.517, 4.554, 6.482], [3.075, 4.313, 7.176], [4.161, 9.939, 6.5], [4.581, 8.534, 13.172], [8.043, 7.101, 6.565], [4.148, 0.797, 10.538], [4.951, 3.144, 5.826], [3.866, 0.668, 8.98], [1.1, 3.578, 8.842], [8.564, 9.489, 8.931], [5.426, 1.963, 6.843], [9.638, 7.522, 10.462], [10.083, 3.531, 17.95], [9.339, 2.092, 8.571], [1.422, 2.11, 6.735], [8.844, 5.83, 5.968], [1.598, 0.598, 7.316], [7.786, 7.576, 16.97], [0.525, 10.173, 12.498], [10.058, 10.029, 11.201], [9.036, 8.365, 6.627], [6.729, 5.271, 12.014], [6.899, 2.22, 7.408], [1.744, 8.103, 14.427], [2.257, 0.732, 8.794], [5.28, 5.852, 11.52], [8.991, 9.011, 10.455], [7.51, 6.721, 8.063], [4.508, 1.939, 8.197], [8.569, 0.456, 6.674], [1.04, 4.612, 16.32], [10.428, 0.943, 15.22], [5.689, 4.797, 7.589], [1.227, 8.757, 15.842], [2.621, 10.382, 6.28], [6.006, 6.187, 8.361], [9.541, 4.578, 6.684], [8.461, 1.982, 7.189], [4.198, 4.722, 11.98], [5.541, 6.065, 9.907], [7.615, 8.982, 11.326], [9.264, 9.726, 7.464], [3.898, 3.715, 13.261], [4.625, 5.606, 17.232], [1.624, 3.633, 7.289], [0.998, 8.754, 13.141], [2.164, 5.259, 15.22], [5.227, 0.574, 6.028], [4.756, 7.298, 12.111], [0.638, 4.596, 6.425], [2.515, 4.224, 14.052], [5.017, 7.252, 7.641], [1.401, 6.518, 14.565], [3.422, 0.78, 11.998], [9.304, 4.631, 8.318], [4.519, 5.859, 5.491], [5.155, 7.275, 6.014], [0.322, 10.137, 7.508], [4.2, 10.014, 12.635], [1.833, 0.484, 11.997], [6.736, 7.377, 5.63], [3.358, 8.184, 14.199], [4.384, 8.617, 5.593], [4.37, 9.854, 8.139], [4.652, 5.312, 20.492], [9.818, 3.678, 10.771], [10.092, 3.729, 16.315], [8.979, 3.137, 6.167], [4.951, 3.783, 14.433], [10.008, 3.449, 9.203], [3.634, 2.214, 12.684], [6.602, 10.246, 17.291], [3.78, 2.858, 22.988], [2.737, 5.72, 20.733], [9.023, 1.447, 22.503], [3.782, 1.485, 24.463], [2.032, 3.976, 22.686], [3.283, 10.496, 20.488], [0.281, 2.861, 22.984], [7.237, 3.178, 20.896], [5.321, 0.44, 20.573], [9.853, 5.159, 20.022], [5.528, 1.447, 22.502], [3.778, 6.745, 24.434], [0.164, 8.083, 20.855], [8.881, 8.945, 19.029], [7.237, 0.139, 20.92], [2.035, 9.232, 22.674], [5.528, 3.609, 19.675], [2.074, 1.257, 18.31], [7.28, 4.306, 24.507], [7.376, 3.576, 18.42], [3.777, 4.303, 24.509], [0.283, 8.115, 22.955], [5.528, 5.454, 24.072], [9.028, 3.972, 22.692], [5.698, 1.621, 18.951], [3.786, 9.541, 24.493], [9.033, 0.191, 24.08], [9.657, 8.706, 16.991], [5.528, 3.973, 22.697], [0.282, 4.306, 24.501], [7.283, 8.112, 22.959], [2.003, 1.727, 20.263], [0.279, 6.745, 24.426], [5.526, 6.7, 22.48], [6.052, 5.456, 16.492], [9.015, 7.085, 20.086], [5.537, 9.23, 22.677], [2.032, 6.705, 22.476], [0.801, 9.34, 18.188], [8.88, 4.711, 15.975], [7.277, 1.487, 24.464], [0.284, 9.543, 24.493], [0.282, 1.486, 24.454], [9.111, 10.333, 20.443], [3.784, 8.113, 22.956], [7.277, 6.746, 24.435], [7.754, 5.599, 17.414], [3.637, 7.745, 20.862], [7.239, 6.042, 19.358], [3.997, 2.55, 20.77], [9.024, 6.702, 22.477], [7.287, 9.542, 24.498], [7.359, 7.922, 20.943], [0.689, 0.111, 20.487], [4.8, 6.929, 18.24], [2.032, 5.454, 24.065], [5.435, 8.041, 16.046], [7.277, 2.859, 22.99], [0.191, 2.647, 20.849], [0.768, 5.233, 18.481], [9.03, 5.453, 24.067], [1.847, 6.743, 19.299], [4.51, 4.256, 18.107], [5.535, 0.191, 24.081], [2.036, 1.449, 22.501], [8.986, 3.291, 19.905], [9.032, 9.23, 22.675], [2.035, 0.191, 24.079], [3.159, 8.969, 18.223], [1.931, 8.969, 19.912], [5.608, 7.192, 20.173], [1.989, 4.168, 19.698], [7.298, 1.45, 17.709], [7.02, 4.001, 14.501], [3.974, 10.395, 16.496], [1.52, 0.861, 15.549], [9.608, 0.223, 16.436], [8.797, 1.352, 19.053], [10.107, 2.542, 15.271], [7.115, 0.193, 12.249], [8.318, 2.896, 11.783], [6.877, 2.098, 12.876], [2.142, 10.342, 17.051], [8.918, 8.628, 15.049], [10.202, 0.492, 13.667], [8.274, 6.332, 11.291], [3.318, 5.741, 16.264], [7.208, 7.872, 15.047], [7.39, 2.201, 16.125], [9.83, 6.663, 18.027], [7.488, 6.281, 14.324], [5.494, 9.148, 19.447], [6.077, 8.793, 13.755], [5.003, 9.08, 17.48]]}, "structure_after_r2SCAN": {"cell_angstrom": [10.5, 10.5, 30.0], "elements": "Si O Si Si Si O O Si O O Si O O O O O Si O Si O O O O Si O Si Si O O O O Si O O O Si Si Si O O O Si Si Si Si O Si O O O O O O Si O O Si O O O O O O O O O Si O O Si O O Hf Hf O O O O Hf O Hf O O O O O O O Hf O O O O Hf Hf O O O Hf Hf O O Hf Hf O O O Hf O O O O O O O Hf Hf O Hf O O O O O O O O Hf O Hf O Hf Hf O O Hf O Hf O Hf O Hf Hf O Ta Hg O O O O O Hg Hg O Ta O O Hg O Ta O O O O O Ta", "tags": "0001010000011000011101010110001101000011101101101010110000110100111010112122212111221112112122221221222122112211222122111122111212112112212211111111111111111111111111", "positions_angstrom": [[4.517, 4.554, 6.482], [3.075, 4.313, 7.176], [4.161, 9.939, 6.5], [4.839, 8.254, 13.151], [8.043, 7.101, 6.565], [4.221, 0.714, 10.516], [4.951, 3.144, 5.826], [3.866, 0.668, 8.98], [1.1, 3.578, 8.842], [8.564, 9.489, 8.931], [5.426, 1.963, 6.843], [9.766, 7.364, 10.156], [10.496, 3.182, 17.741], [9.339, 2.092, 8.571], [1.422, 2.11, 6.735], [8.844, 5.83, 5.968], [1.598, 0.598, 7.316], [8.181, 7.177, 16.817], [0.701, 9.853, 12.454], [10.259, 9.759, 11.14], [9.036, 8.365, 6.627], [6.981, 4.994, 11.816], [6.899, 2.22, 7.408], [2.0, 7.779, 14.324], [2.257, 0.732, 8.794], [5.486, 5.554, 11.477], [9.13, 8.835, 10.351], [7.51, 6.721, 8.063], [4.508, 1.939, 8.197], [8.569, 0.456, 6.674], [1.449, 4.298, 16.163], [10.586, 0.618, 15.153], [5.689, 4.797, 7.589], [1.469, 8.316, 15.776], [2.621, 10.382, 6.28], [6.006, 6.187, 8.361], [9.541, 4.578, 6.684], [8.461, 1.982, 7.189], [4.482, 4.319, 11.853], [5.593, 6.003, 9.905], [7.821, 8.703, 11.308], [9.264, 9.726, 7.464], [4.236, 3.364, 13.182], [5.059, 5.199, 17.054], [1.624, 3.633, 7.289], [1.194, 8.425, 13.073], [2.568, 4.942, 15.073], [5.227, 0.574, 6.028], [4.968, 6.902, 12.255], [0.638, 4.596, 6.425], [2.849, 3.865, 13.942], [5.017, 7.252, 7.641], [1.799, 6.172, 14.38], [3.62, 0.471, 11.995], [9.304, 4.631, 8.318], [4.519, 5.859, 5.491], [5.155, 7.275, 6.014], [0.322, 10.137, 7.508], [4.439, 9.638, 12.408], [2.028, 0.193, 12.058], [6.736, 7.377, 5.63], [3.597, 8.037, 14.191], [4.384, 8.617, 5.593], [4.37, 9.854, 8.139], [5.149, 4.853, 20.299], [9.8, 3.646, 10.772], [10.505, 3.438, 16.12], [8.979, 3.137, 6.167], [5.309, 3.579, 14.319], [10.008, 3.449, 9.203], [3.935, 1.814, 12.807], [6.99, 9.813, 16.998], [4.275, 2.413, 22.817], [3.243, 5.276, 20.552], [9.518, 1.002, 22.332], [4.277, 1.041, 24.292], [2.528, 3.531, 22.515], [3.778, 10.055, 20.317], [0.776, 2.417, 22.813], [7.717, 2.778, 20.719], [5.833, 0.01, 20.372], [10.32, 4.764, 19.831], [6.023, 1.003, 22.331], [4.273, 6.301, 24.263], [0.662, 7.63, 20.696], [9.315, 8.554, 18.928], [7.715, -0.337, 20.831], [2.53, 8.788, 22.503], [6.041, 3.135, 19.417], [2.548, 0.874, 18.161], [7.775, 3.862, 24.336], [7.875, 3.178, 18.214], [4.272, 3.859, 24.338], [0.778, 7.671, 22.784], [6.023, 5.009, 23.901], [9.524, 3.528, 22.521], [6.313, 1.145, 18.77], [4.281, 9.097, 24.322], [9.528, -0.253, 23.909], [10.04, 8.271, 16.924], [6.023, 3.529, 22.526], [0.777, 3.861, 24.33], [7.778, 7.668, 22.788], [2.492, 1.297, 20.112], [0.774, 6.301, 24.255], [6.021, 6.256, 22.309], [6.502, 5.068, 16.335], [9.481, 6.681, 19.954], [6.032, 8.786, 22.506], [2.528, 6.261, 22.305], [1.191, 9.021, 18.078], [9.313, 4.432, 15.752], [7.772, 1.043, 24.293], [0.78, 9.099, 24.322], [0.777, 1.042, 24.283], [9.586, 10.001, 20.299], [4.279, 7.669, 22.785], [7.772, 6.301, 24.264], [8.193, 5.199, 17.26], [4.124, 7.304, 20.696], [7.712, 5.627, 19.192], [4.506, 2.097, 20.568], [9.519, 6.258, 22.306], [7.782, 9.098, 24.327], [7.818, 7.473, 20.787], [1.192, -0.317, 20.375], [5.223, 6.494, 18.095], [2.527, 5.009, 23.894], [5.794, 7.579, 15.905], [7.773, 2.415, 22.819], [0.669, 2.233, 20.675], [1.233, 4.853, 18.325], [9.525, 5.009, 23.896], [2.318, 6.326, 19.156], [4.963, 3.828, 17.903], [6.03, -0.253, 23.91], [2.531, 1.005, 22.33], [9.446, 2.887, 19.711], [9.528, 8.786, 22.504], [2.531, -0.253, 23.908], [3.546, 8.534, 18.06], [2.404, 8.548, 19.787], [6.084, 6.747, 19.998], [2.451, 3.762, 19.507], [7.89, 0.94, 17.348], [7.375, 3.789, 14.325], [4.347, 9.987, 16.348], [1.646, 0.387, 15.523], [9.661, 0.06, 16.421], [9.261, 0.963, 18.948], [10.457, 2.237, 15.096], [7.273, -0.064, 12.13], [8.344, 2.68, 11.705], [6.918, 1.802, 12.755], [2.524, 9.95, 16.935], [9.271, 8.424, 15.014], [10.338, 0.128, 13.625], [8.47, 6.113, 11.027], [3.73, 5.399, 16.118], [7.57, 7.629, 14.919], [7.647, 1.88, 15.889], [10.287, 6.319, 17.859], [7.879, 6.095, 14.104], [5.968, 8.718, 19.244], [6.33, 8.58, 13.718], [5.386, 8.663, 17.314]]}, "run_times": ["melt and quench of 2 cells with the learned potential PET-MAD, 64 runs (166 atoms): 2,967 to 5,848 s each on 4 vCPUs (AMD EPYC, Intel Xeon).", "r²SCAN relaxation, 120 runs (166 atoms): 178 to 1,209 s each on 16 vCPUs (AMD EPYC, Intel Xeon).", "HSE06 single point, 3 runs (166 atoms): 631 to 930 s each on 16 vCPUs (AMD EPYC, Intel Xeon)."]}